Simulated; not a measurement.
{"formula": "Ba5Y8Ni4O21", "space_group": "I4/m", "property": "band gap and magnetic moments under pressure", "method": {"name": "r²SCAN+U (U = 2.4 eV on Ni), from cells of slightly less and more volume with the shape and atoms relaxed, at 0 K", "program": "dft", "known_error": "In our tests of r²SCAN on nine mostly stiff crystals without moments, the gap's dE/d ln V was on average 1.0 eV from the measured one and its dE/dP 7 meV per GPa, though a soft crystal's error per GPa can be many times that, and those tests say nothing of a magnet's slopes."}, "notes": ["The remaining notes are on the crystal's structure and ground state.", "In our tests on oxides of divalent Mn or Ni, the gap in r²SCAN with a U was mostly too narrow, by up to 1.8 eV.", "r²SCAN+U can choose the wrong magnetic order, or give one to a crystal that really has none."], "caution": "The crystal's structure or ground state is in some doubt; see the notes after the results.", "values": {"gap_slope_with_pressure_meV_per_GPa": -17.4, "gap_slope_with_log_volume_eV": 2.32, "least_direct_gap_slope_with_log_volume_eV": 2.21, "log_moment_slope_with_log_volume": 0.01, "hydrostatic_bulk_modulus_GPa": 133}, "structure": {"cell": {"a": 13.708, "c": 5.694}, "sites": [["Ba", "2a", 0, 0, 0], ["Ba", "8h", 0.1377, 0.4624, 0], ["Y", "8h", 0.1667, 0.7502, 0], ["Y", "8h", 0.3562, 0.5882, 0], ["Ni", "8h", 0.0406, 0.2454, 0], ["O", "2b", 0, 0, 0.5], ["O", "8h", 0.0367, 0.6308, 0], ["O", "16i", 0.0476, 0.8213, 0.2486], ["O", "16i", 0.1466, 0.2593, 0.2448]], "relaxed_in": "r²SCAN+U (U = 2.4 eV on Ni)", "starting_structure": "a guess, made by putting other elements into another crystal's structure, and relaxing or resizing it with learned potentials"}, "ground_state": {"method": "r²SCAN+U", "program": "dft", "energy_above_hull_meV_per_atom": 0, "band_gap_eV": 2.35, "magnetic_order": "ferrimagnetic", "kind_of_order_is_decided_in_this_method": false}, "notes_on_the_results": {"notes": ["With 2% less and more volume (steps of 0.02 in ln V), and the shape and atoms relaxed, in the same magnetic order, the pressure changes by +2.78 and −2.54 GPa, which is a bulk modulus of 133 GPa. Each 1% of volume changes a by 0.36% and c by 0.28%.", "The r²SCAN+U gap changes by −48 meV when squeezed and by +45 meV when stretched, so dE/d ln V is 2.32 eV and dE/dP is −17.4 meV per GPa.", "The least direct gap changes by −46 meV when squeezed and by +42 meV when stretched, so its dE/d ln V is 2.21 eV and its dE/dP is −16.7 meV per GPa.", "The integral of the spin density's size, which is 0.22 μB per atom, changes by −0.03% when squeezed and by +0.02% when stretched, so d ln m/d ln V is 0.01. The net moment doesn't change.", "The remaining notes are on the crystal's structure and ground state.", "The magnetic order is undecided, since the lowest states are too close to rank with confidence.", "The gap depends on the order: in r²SCAN+U and on the same k-points, another state, with opposed spins and no net moment, has a gap that is 0.32 eV wider."]}, "run_times": {"this_property": ["r²SCAN+U relaxation in a fixed cell, 7 runs (38 atoms, 81 k-points, spin-polarised): from 97 s (3 steps) to 11 min (5 steps) on 16 vCPUs, summing to 36 min.", "r²SCAN+U single point with band energies, 3 runs (38 atoms, 81 k-points, bands at 57 k-points, spin-polarised): 3.2 to 4.7 min each on 16 vCPUs (Intel Xeon), summing to 11 min.", "Together these used 13 vCPU-hours."]}}